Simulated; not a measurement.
{"formula": "C5H4INO", "space_group": "Pna2_1", "property": "spin–orbit splittings at the band edges", "method": {"name": "r²SCAN with spin–orbit coupling", "program": "dft", "known_error": "In our tests on 11 semiconductors with no atom heavier than tellurium, r²SCAN's split-off energies were typically 5% under the measured ones (in Carrier and Wei, arXiv:cond-mat/0403409), while its gaps are usually too narrow, and its spin splittings have had only one test against measurement (Sakano et al., arXiv:1205.3005)."}, "notes": ["The bands, and so the gap, were made self-consistent with spin–orbit coupling, with no atom moved.", "Coordinates of k are in the reciprocal axes of the conventional cell.", "The remaining notes are on the crystal's structure and ground state.", "In a crystal of molecules, the gap in r²SCAN+rVV10 was typically 35 to 45% narrower than by G₀W₀ in our tests."], "values": {"r²SCAN_gap_without_the_coupling_eV": 3.51, "r²SCAN_gap_with_the_coupling_eV": 3.48, "valence_top_at": "zone-boundary point k = (0, 0.5, 0.5)", "conduction_bottom_at": "near k = (0.5, 0.5, 0.42)", "valence_spin_splitting_meV": 0, "valence_spin_splitting_coefficient_α_eV_Å": 0.06, "conduction_spin_splitting_meV": 0}, "structure": {"cell": {"a": 11.414, "b": 12.785, "c": 4.217}, "sites": [["C", "4a", 0.0586, 0.1102, 0], ["C", "4a", 0.1097, 0.2589, 0.2716], ["C", "4a", 0.1747, 0.09, 0.9254], ["C", "4a", 0.2298, 0.2462, 0.2097], ["C", "4a", 0.2393, 0.6584, 0.5304], ["H", "4a", -0.0126, 0.0602, 0.9218], ["H", "4a", 0.1102, 0.8012, 0.7585], ["H", "4a", 0.1479, 0.6453, 0.4731], ["H", "4a", 0.1981, 0.0212, 0.789], ["O", "4a", 0.195, 0.8161, 0.8213], ["N", "4a", 0.0279, 0.1941, 0.1717], ["I", "4a", 0.0561, 0.3923, 0.5265]], "relaxed_in": "r²SCAN+rVV10", "starting_structure": "a measured one from the Crystallography Open Database"}, "ground_state": {"method": "r²SCAN+rVV10", "program": "dft", "energy_above_hull_meV_per_atom": 312, "magnetic_order": "none"}, "notes_on_the_results": {"notes": ["Without the coupling, neither edge is a threefold level that lies clear of the other bands, so no split-off energy is given.", "Spins at the valence edge: the band's two branches lie within 1 meV of each other. Near the zone-boundary point k = (0, 0.5, 0.5) they part by 2αk, with a linear coefficient α of 0.06 eV Å along [0 0 1] and next to nothing across it. The two branches carry next to no spin.", "Spins at the conduction edge: the band's two branches lie within 1 meV of each other. The edge lies 0.124 Å⁻¹ from the zone-boundary point k = (0.5, 0.5, 0.5), where time reversal makes them meet, and 13 meV lower than the band there. That is more than the splitting, so the edge has been moved by something else, and no linear coefficient describes it."]}, "run_times": {"this_property": ["r²SCAN single point (48 atoms, 20 k-points): 38 s on 4 vCPUs (Intel Xeon).", "r²SCAN single point (48 atoms, 84 k-points): 43 s on 16 vCPUs (Intel Xeon).", "r²SCAN single point with band energies, 3 runs (48 atoms, 20 k-points): from 24 s (bands at 17 k-points) to 35 s (bands at 56 k-points) on 16 vCPUs (Intel Xeon), summing to 85 s.", "r²SCAN+SOC single point with band energies (48 atoms, 20 k-points, with a search for the band edges over many further k-points): 4.3 min on 16 vCPUs (Intel Xeon).", "Together these used 1.8 vCPU-hours."]}}